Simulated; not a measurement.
{"formula": "HfAu", "space_group": "P4/nmm", "property": "relaxed structure and ground state", "method": {"name": "r²SCAN-L", "program": "VASP 6.6.1", "in_general": "The crystal is relaxed with density functional theory in VASP, a plane-wave PAW code, using r²SCAN-L, a meta-GGA functional that takes the density's Laplacian in place of the orbitals' kinetic energy, with spin. DFT starts from a learned potential's guess (PET-MAD or PET-OMat) where that lies near the starting structure, and from the starting structure too where the guess goes far. A few collinear magnetic orders are tried wherever a moment survives, and the relaxation keeps the starting symmetry unless such an order lowers it. All this is at 0 K, for perfectly ordered crystals, without zero-point energy, spin–orbit coupling, a Hubbard U or long-range dispersion forces. VASP gives the energies, forces and stresses, and our own optimiser moves the atoms and the cell, with the stress corrected for the finite cutoff. With moments it converges badly in VASP at these settings. In our tests on 16 small magnets a tenth of its runs failed, and only four crystals had a result after four or more hours on 16 CPUs. Four elements that it doesn't take here converged in it to energies that seem too low by over 0.1 eV per atom, and a compound could do the same.", "caveats": ["In our tests this functional took one or more elements, which it isn't run on, to energies that seem too low by over 0.1 eV per atom. A compound could do the same."]}, "values": {"volume_Å3_per_atom": 19.55, "density_g_per_cm3": 15.94, "formation_energy_eV_per_atom": -0.507, "band_gap_eV": 0.0, "magnetic_order": "none"}, "structure": {"origin_choice": 2, "cell": {"a": 3.5, "c": 6.386}, "sites": [["Hf", "2c", 0.25, 0.25, 0.1469], ["Au", "2c", 0.25, 0.25, 0.6285]], "relaxed_in": "r²SCAN-L", "starting_structure": "a calculated one from the Materials Project", "before_relaxation": {"space_group": "P4/nmm", "origin_choice": 2, "cell": {"a": 3.484, "c": 6.321}, "sites": [["Hf", "2c", 0.25, 0.25, 0.1484], ["Au", "2c", 0.25, 0.25, 0.6286]]}}, "notes_on_the_results": {"notes": ["Relaxed HfAu: space group P4/nmm, 4 atoms in the primitive cell, 19.55 Å³ per atom, 15.94 g/cm³", "Neighbours: Hf has 6 Au (4 at 2.86, 1 at 3.08 and 1 at 3.31 Å) and 8 Hf (4 at 3.11 and 4 at 3.50 Å). Au has 6 Hf (4 at 2.86, 1 at 3.08 and 1 at 3.31 Å) and 4 Au at 2.97 Å.", "Formation energy: −0.507 eV per atom, from hcp Hf (space group P6_3/mmc) and fcc Au (space group Fm-3m).", "Magnetism: no moments. No lower state came from starting with parallel spins.", "Band gap (r²SCAN-L): none, so it is a metal. The density of states at the Fermi level, averaged over about 0.1 eV, is 0.50 per eV per atom."]}, "run_times": {"this_calculation": ["VASP, r²SCAN-L single point, 3 runs (4 atoms, light settings): from 71 s (294 k-points) to 1.9 min (294 k-points, spin-polarised) on 4 vCPUs (AMD EPYC), summing to 4.6 min.", "The learned potential PET-OMat, finite-difference Hessian to precondition DFT's relaxation, 2 runs (4 atoms): 8 to 16 s each on 4 vCPUs.", "VASP, r²SCAN-L relaxation, 2 runs (4 atoms): 2.8 min (294 k-points, 4 steps) and 3.2 min (1,440 k-points, 3 steps) on 16 vCPUs.", "VASP, r²SCAN-L single point with band energies (4 atoms, 576 k-points, bands at 160 k-points): 76 s on 16 vCPUs (Intel Xeon).", "Together these used 2.3 vCPU-hours."]}}